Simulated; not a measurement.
{"formula": "SrAgGe", "space_group": "Imm2", "property": "optical response and colour of a metal", "method": {"name": "r²SCAN", "program": "dft", "known_error": "In our tests on 21 metals, its reflectance near 633 nm missed the measured one by 4 percentage points in the median, but by 19 to 28 in copper, TiN and AuAl₂, and in an earlier test by 38 in VN."}, "notes": ["The spectrum is that of independent particles, without local fields or spin–orbit coupling. The free electrons' damping isn't calculated, but taken as 0.1 eV. The transitions between bands are smeared by 0.1 eV, and their lifetimes, which would smooth peaks and dips, are left out.", "A reflectance is a flat surface's at normal incidence, and the colour is that of its mirror reflection in daylight. They and ε are means over polarisations. The film is free-standing and has that mean ε, and the sunlight is AM1.5G. The sphere is far smaller than the wavelength, and a value for a range is a mean over photon energy.", "r²SCAN puts the filled d bands of Ag too high, so any transitions from them begin too low, in a true metal by some tenths of an eV.", "The lowest plasmon is taken as the first energy at which ε₁ rises through zero with an ε₂ under 2, or under 5 if that zero is sharp. The strongest peak of energy loss can lie far higher. Over 8 eV ε₁ often grazes zero, so the plasmon can be many eV wide, and another zero could have counted. Its energy hasn't been tested against measurement."], "structure": {"cell": {"a": 4.735, "b": 7.444, "c": 8.129}, "sites": [["Sr", "2a", 0, 0, 0], ["Sr", "2b", 0, 0.5, 0.0699], ["Ag", "4d", 0, 0.2147, 0.3705], ["Ge", "4d", 0, 0.3132, 0.7034]], "relaxed_in": "r²SCAN", "starting_structure": "a guess, made by putting other elements into another crystal's structure, and relaxing or resizing it with learned potentials"}, "values": {"unscreened_plasma_energy_of_free_electrons_eV": 2.64, "least_unscreened_plasma_energy_over_polarisations_eV": 2.5, "polarisation_of_plasmon_and_onset": "none, as they are those of the mean ε", "lowest_plasmon_eV": 12.09, "interband_onset_eV": null, "reflectance_percent": {"450 nm": 56, "550 nm": 51, "633 nm": 47, "650 nm": 46}, "permittivity_at_633_nm": {"ε1": 17, "ε2": 17}, "interband_ε2": {"0.5 eV": 16, "0.75 eV": 8.8, "1 eV": 8.5, "1.25 eV": 9.2, "1.5 eV": 11, "2 eV": 18, "3 eV": 14, "5 eV": 4.6}, "colour_CIELAB": {"L*": 77, "a*": -2, "b*": -5, "C*": 5}, "sunlight_absorbed_by_an_opaque_piece_percent": 54, "daylight_through_a_10_nm_film_percent": 19, "width_of_hyperbolic_range_eV": 0.0, "absorption_of_a_small_sphere_in_water_um2_per_um3": {"400 to 700 nm": 11, "700 to 1350 nm": 3.9}, "mean_interband_ε2_from_800_to_2500_nm": 10}, "ground_state": {"method": "r²SCAN", "program": "dft", "energy_above_hull_meV_per_atom": 4, "magnetic_order": "none"}, "notes_on_the_results": {"notes": ["The free electrons' plasma energy is 2.64 eV (2.7 along a, 2.8 along b and 2.5 along c). The mean ε₁ first rises through zero at 0.69 eV, but with an ε₂ of 13 that is too damped to count as a plasmon. The lowest zero that is sharp, or has little loss, is the plasmon at 12.09 eV.", "Up to 8 eV, the mean ε₂ of the transitions between bands has local peaks of 16 at 0.5 eV and 24 at 2.4 eV. It is already over 1 at 0.3 eV, the lowest energy that is looked at, so no onset is given. A clear window, in which it stays under 1 just above the plasmon, is looked for only where the plasmon lies under 5 eV.", "At 633 nm, depending on the polarisation, it reflects 48% along a, 48% along b and 46% along c, a contrast of 2 points.", "The absorption of a small sphere of it in water has no strong, clear peak between 0.5 and 5 eV, but rises to 113 μm² per μm³ by 5 eV. The sphere's plasmon needs ε₁ near −3.5 and a small ε₂.", "From 2.43 eV to 2.66 eV, ε₁ is negative for one polarisation and positive for another, and that is the widest of several such stretches. But to count as hyperbolic it has to be larger in size than ε₂ in both, and no such range is 0.05 eV wide. Within that stretch it comes nearest at 2.59 eV, where ε is 3.3 + 22i along a, −3.1 + 21i along b and 1.8 + 28i along c."]}, "run_times": {"this_property": ["r²SCAN single point with independent-particle optics (6 atoms, 500 k-points, 250-point k-mesh for the optics, 95 bands, k·p interpolation between the k-points): 73 s on 4 vCPUs (AMD EPYC)."]}}